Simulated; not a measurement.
{"formula": "GdPtF7", "space_group": "P2_1/c", "property": "electric field gradients and quadrupole couplings", "method": {"name": "r²SCAN", "program": "dft", "known_error": "In our tests on 74 crystals, none a known magnet or with a U, 83 quadrupole couplings lay typically 10% from the measured ones, but small ones can be far off, and in four salts with nearly degenerate d orbitals Fe's Mössbauer splittings were mostly 1.6 to 3 times too large."}, "notes": ["The gradients are for atoms at rest. Vzz is the tensor's principal value of largest size. A coupling is the size of eQVzz/h, for the isotope's tabulated quadrupole moment Q (Stone, IAEA, INDC(NDS)-0833, 2021). A site's number counts its element's sites in the structure's order.", "Spin–orbit coupling is left out, which can move the gradients at and beside Gd and Pt. In our tests it moved some heavy elements' by next to nothing, and Bi's in Bi₂Se₃ by over half.", "The gradient at Gd is less sure than the known error says: in our tests on three metals, Gd's was 0.4 to 1.6 times the measured one.", "The gradients are those of the magnetic state, whose order, uneven filling of the orbitals or slight distortion can give a site a gradient or an asymmetry that the structure's symmetry forbids. Where it makes a site's atoms differ, the largest is given. An NQR line leaves out the hyperfine field of that order, which would split it.", "The remaining notes are on the crystal's structure and ground state.", "The gap of a halide in r²SCAN is typically 25 to 35% too narrow, by our tests.", "With spin–orbit coupling a gap in r²SCAN is usually too narrow, so it needn't be nearer the real one than the gap without.", "r²SCAN can choose the wrong magnetic order, or give one to a crystal that really has none."], "caution": "The crystal's structure or ground state is in some doubt; see the notes after the results.", "structure": {"cell": {"a": 8.916, "b": 5.493, "c": 12.008, "beta": 117.96}, "sites": [["Gd", "4e", 0.1874, 0.2386, 0.264], ["Pt", "4e", 0.2721, 0.7426, 0.0424], ["F", "4e", 0.0264, 0.7452, 0.9504], ["F", "4e", 0.0355, 0.5995, 0.7312], ["F", "4e", 0.2572, 0.5581, 0.1744], ["F", "4e", 0.275, 0.0374, 0.1318], ["F", "4e", 0.2766, 0.0588, 0.4594], ["F", "4e", 0.2924, 0.5675, 0.414], ["F", "4e", 0.4824, 0.2288, 0.3617]], "relaxed_in": "r²SCAN", "starting_structure": "a calculated one from the Materials Project"}, "values": {"sites": {"Gd": {"Vzz_1e21_V_per_m2": -10.5, "asymmetry": 0.23, "Vzz_axis": "at 47° to its shortest bond (to F)", "isotope": "155Gd", "quadrupole_coupling_size_MHz": 324, "highest_NQR_line_MHz": 163}, "Pt": {"Vzz_1e21_V_per_m2": null}, "F1": {"Vzz_1e21_V_per_m2": 22.5, "asymmetry": 0.12}, "F2": {"Vzz_1e21_V_per_m2": 5.07, "asymmetry": 0.5}, "F3": {"Vzz_1e21_V_per_m2": 21.7, "asymmetry": 0.03}, "F4": {"Vzz_1e21_V_per_m2": 22.5, "asymmetry": 0.09}, "F5": {"Vzz_1e21_V_per_m2": 21.6, "asymmetry": 0.06}, "F6": {"Vzz_1e21_V_per_m2": 23.1, "asymmetry": 0.08}, "F7": {"Vzz_1e21_V_per_m2": 22.7, "asymmetry": 0.03}}}, "ground_state": {"method": "r²SCAN", "program": "dft", "energy_above_hull_meV_per_atom": 0, "magnetic_order": "antiferromagnetic", "kind_of_order_is_decided_in_this_method": false}, "notes_on_the_results": {"notes": ["In 10²¹ V/m², Vzz comes out as −1.43 (asymmetry 0.72) at Pt. That isn't given as a value, since it's what is left of large parts that cancel, on which our codes have disagreed.", "The remaining notes are on the crystal's structure and ground state.", "The magnetic order is undecided, since the lowest states are too close to rank with confidence.", "The ground state's band edges weren't searched for again with spin–orbit coupling, so its gap with that may be too wide."]}, "run_times": {"this_property": ["r²SCAN single point with electric field gradients (36 atoms, 80 k-points, spin-polarised): 1.7 min on 16 vCPUs (AMD EPYC)."]}}